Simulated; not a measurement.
{"formula": "K6AuBr5", "space_group": "C2/m", "property": "effective masses", "method": {"name": "r²SCAN+rVV10 without spin–orbit coupling or phonons, as the bare bands' conductivity masses, averaged over each edge's carriers at 300 K", "program": "The DFT code and BoltzTraP2 26.3.1", "known_error": "We have no test on bands as narrow as its holes', whose masses depend strongly on the functional, and whose real carriers often hop as small polarons, while in our tests the electrons' masses of 12 semiconductors were 8% off HSE06's."}, "notes": ["A carrier's mass is the harmonic mean over directions.", "The distance to the next band is the least at one k-point, among the states within 0.1 eV of the edge.", "Spin–orbit coupling on its heavy atoms can change the masses markedly.", "Coordinates of k are in the reciprocal axes of the conventional cell.", "The remaining notes are on the crystal's structure and ground state.", "In our tests on compounds of Rh, Ir, Pd, Pt or Au with oxygen or a halogen, the gap in r²SCAN+rVV10 was typically 30 to 50% narrower than HSE06's, which may itself be too wide.", "With spin–orbit coupling a gap in r²SCAN+rVV10 is usually too narrow, so it needn't be nearer the real one than the gap without."], "values": {"electron_mass_mₑ": 1.5, "electron_masses_by_direction_mₑ": {"at 20° from the normal to the ab plane": 1.2, "at 20° from a": 1.6, "along b": 1.8}, "electron_density_of_states_mass_mₑ": 3.0, "effective_density_of_conduction_states_at_300_K_per_cm3": 1.3e+20, "conduction_bottom_at": "zone-boundary point k = (0, 0, 0.5)", "distance_to_the_next_conduction_band_eV": 0.21, "hole_mass_mₑ": 13, "hole_masses_by_direction_mₑ": {"at 4° from [101]": 8.0, "at 4° from [10−1]": 19, "along b": 19}, "hole_density_of_states_mass_mₑ": 17, "effective_density_of_valence_states_at_300_K_per_cm3": 1.7e+21, "valence_top_at": "zone-boundary point k = (0, 1, 0.5)", "distance_to_the_next_valence_band_eV": 0.68}, "structure": {"cell": {"a": 8.021, "b": 13.892, "c": 8.02, "beta": 109.47}, "sites": [["K", "4i", 0.2523, 0, 0.7488], ["K", "8j", 0.2482, 0.332, 0.7486], ["Au", "2a", 0, 0, 0], ["Br", "2d", 0, 0.5, 0.5], ["Br", "4g", 0, 0.3332, 0], ["Br", "4h", 0, 0.1658, 0.5]], "relaxed_in": "r²SCAN+rVV10", "starting_structure": "a calculated one from the Alexandria database"}, "ground_state": {"method": "r²SCAN+rVV10", "program": "dft", "energy_above_hull_meV_per_atom": 25, "magnetic_order": "none"}, "run_times": {"this_property": ["r²SCAN+rVV10 single point with band energies, 5 runs (12 atoms, 3×3×3 k-mesh): from 5 s (bands at 39 k-points) to 29 s (bands at 320 k-points) on 16 vCPUs (Intel Xeon), summing to 94 s.", "r²SCAN+rVV10 single point with band energies (12 atoms, 3×3×3 k-mesh, bands at 1 k-point): 13 s on 4 vCPUs (Intel Xeon).", "BoltzTraP2, band interpolation and Boltzmann transport (12 atoms, 4 bands, 543 irreducible k-points): 4 s on 4 vCPUs (AMD EPYC).", "Together these used 26 vCPU-minutes."]}}